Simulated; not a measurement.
{"formula": "TaFeIr2", "space_group": "P4/mmm", "property": "optical response and colour of a metal", "method": {"name": "r²SCAN", "program": "dft", "known_error": "In our tests on 21 metals, its reflectance near 633 nm missed the measured one by 4 percentage points in the median, but by 19 to 28 in copper, TiN and AuAl₂, and in an earlier test by 38 in VN."}, "notes": ["The spectrum is that of independent particles, without local fields or spin–orbit coupling. The free electrons' damping isn't calculated, but taken as 0.1 eV. The transitions between bands are smeared by 0.1 eV, and their lifetimes, which would smooth peaks and dips, are left out.", "A reflectance is a flat surface's at normal incidence, and the colour is that of its mirror reflection in daylight. They and ε are means over polarisations. The film is free-standing and has that mean ε, and the sunlight is AM1.5G. The sphere is far smaller than the wavelength, and a value for a range is a mean over photon energy. The dip is the lowest clear local minimum from 390 to 750 nm, and its place is only rough.", "These are the figures of the magnetic order that is given, and can change much with that order. The plasma energy and colour can be far off if the moments are false.", "The lowest plasmon is taken as the first energy at which ε₁ rises through zero with an ε₂ under 2, or under 5 if that zero is sharp. The strongest peak of energy loss can lie far higher. Over 8 eV ε₁ often grazes zero, so the plasmon can be many eV wide, and another zero could have counted. Its energy hasn't been tested against measurement.", "The remaining notes are on the crystal's structure and ground state.", "r²SCAN puts the magnetic metals Cr, Fe and Co too low in energy beside many of their compounds, so one that has been made can seem unstable, most of all where that element is among its competing phases.", "r²SCAN can give a metal moments that are too large, or that the real one lacks, and can choose the wrong order."], "structure": {"cell": {"a": 3.955, "c": 3.686}, "sites": [["Ta", "1a", 0, 0, 0], ["Fe", "1c", 0.5, 0.5, 0], ["Ir", "2e", 0, 0.5, 0.5]], "relaxed_in": "r²SCAN", "starting_structure": "a calculated one from the Alexandria database"}, "values": {"unscreened_plasma_energy_of_free_electrons_eV": 4.3, "least_unscreened_plasma_energy_over_polarisations_eV": 3.72, "polarisation_of_plasmon_and_onset": "along c", "lowest_plasmon_eV": 15.15, "interband_onset_eV": null, "reflectance_percent": {"450 nm": 58, "550 nm": 54, "633 nm": 53, "650 nm": 53}, "permittivity_at_633_nm": {"ε1": 13, "ε2": 25}, "dip_in_reflectance": {"wavelength_nm": 600, "reflectance_percent": 52}, "interband_ε2": {"0.5 eV": 54, "0.75 eV": 43, "1 eV": 35, "1.25 eV": 27, "1.5 eV": 25, "2 eV": 25, "3 eV": 32, "5 eV": 12}, "colour_CIELAB": {"L*": 79, "a*": -1, "b*": -3, "C*": 4}, "sunlight_absorbed_by_an_opaque_piece_percent": 42, "daylight_through_a_10_nm_film_percent": 15, "width_of_hyperbolic_range_eV": 0.0, "absorption_of_a_small_sphere_in_water_um2_per_um3": {"400 to 700 nm": 7.0, "700 to 1350 nm": 4.1}, "mean_interband_ε2_from_800_to_2500_nm": 35}, "ground_state": {"method": "r²SCAN", "program": "dft", "energy_above_hull_meV_per_atom": 18, "magnetic_order": "antiferromagnetic"}, "notes_on_the_results": {"notes": ["The free electrons' plasma energy is 4.30 eV (3.7 across c and 5.3 along c). The plasmon is given for light polarised along c, where the crystal conducts best. That polarisation's ε₁ first rises through zero at 1.03 eV, but with an ε₂ of 30 that is too damped to count as a plasmon. The lowest zero that is sharp, or has little loss, is the plasmon at 15.15 eV.", "Up to 8 eV, the mean ε₂ of the transitions between bands has a local peak of 32 at 2.6 eV. For light polarised along c, the ε₂ of the transitions between bands is already over 1 at 0.3 eV, the lowest energy that is looked at, so no onset is given. A clear window, in which it stays under 1 just above the plasmon, is looked for only where the plasmon lies under 5 eV.", "At 633 nm, depending on the polarisation, it reflects 54% across c and 50% along c, a contrast of 4 points.", "The absorption of a small sphere of it in water has no strong, clear peak between 0.5 and 5 eV, but rises to 38 μm² per μm³ by 5 eV. The sphere's plasmon needs ε₁ near −3.5 and a small ε₂.", "From 0.68 eV to 1.02 eV, ε₁ is negative for one polarisation and positive for another, and that is the widest of several such stretches. But to count as hyperbolic it has to be larger in size than ε₂ in both, and no such range is 0.05 eV wide. Within that stretch it comes nearest at 0.80 eV, where ε is 7.1 + 49i across c and −12 + 41i along c."]}, "run_times": {"this_property": ["r²SCAN single point with independent-particle optics (8 atoms, 784 k-points, 392-point k-mesh for the optics, 141 bands, k·p interpolation between the k-points, spin-polarised): 2.9 min on 4 vCPUs (AMD EPYC)."]}}